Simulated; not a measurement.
{"formula": "Ca3SnBr8", "space_group": "R-3m", "property": "relaxed structure and formation energy", "method": {"name": "r²SCAN+rVV10", "program": "dft", "known_error": "On layered crystals in our tests, it missed measured formation enthalpies by 0.08 eV per atom and volumes by 1.9% on average. Its competing phases and elements may have used any of our builds. Put on one zero, their energies agreed within 0.13 meV per atom in nine of ten, but about one magnetic run in fifty ended in another state."}, "notes": ["A learned potential took the relaxation's first steps, and DFT finished it. No distortion of lower symmetry was looked for, except any that an order of spins or orbitals brings, so the crystal may be unstable against one.", "The values with spin–orbit coupling rest on a further run, with no atom moved. All the others leave it out.", "The hull is built from a list of measured and predicted phases of these elements, in the same method. Most of those were relaxed by a learned potential and then loosely by DFT, which in a few left the potential's cell as it was.", "A label such as Ca1 counts that element's sites, in the structure's order.", "The formation energy is relative to fcc Ca, grey Sn and solid Br₂.", "The gap of a halide in r²SCAN+rVV10 is typically 25 to 35% too narrow, by our tests."], "values": {"formation_energy_eV_per_atom": -1.918, "energy_above_hull_meV_per_atom": 14, "cohesive_energy_eV_per_atom": 3.75, "band_gap_eV": 2.56, "gap_is_direct": false, "least_direct_gap_eV": 2.79, "density_g_per_cm3": 3.73, "volume_Å3_per_atom": 32.57, "magnetic_order": "none", "formation_energy_with_spin_orbit_eV_per_atom": -1.912, "band_gap_with_spin_orbit_eV": 2.5, "least_direct_gap_with_spin_orbit_eV": 2.71, "dimensions_of_bonding": 2, "is_polar": false, "nearest_neighbours_Å": {"Ca–Br": 2.9, "Sn–Br": 2.98}, "neighbours": {"Ca1 and Ca2": "6 Br at 2.90 Å [CaBr₆ octahedron, angles 86 to 94°]", "Sn": "6 Br at 2.98 Å [SnBr₆ octahedron]", "Br1": "3 Sn at 2.98 Å", "Br2, Br3 and Br4": "3 Ca at 2.90 Å"}, "lowest_mixture_of_other_formulas": [{"formula": "CaBr2", "space_group": "R-3m", "share_of_atoms": 0.75, "formation_energy_eV_per_atom": -2.298, "structure_is_from": "Alexandria"}, {"formula": "SnBr2", "space_group": "Pnma", "share_of_atoms": 0.25, "formation_energy_eV_per_atom": -0.832, "structure_is_from": "the Materials Project"}], "energy_above_that_mixture_meV_per_atom": 14}, "structure": {"cell": {"a": 4.239, "c": 75.363}, "sites": [["Ca", "3a", 0, 0, 0], ["Ca", "6c", 0, 0, 0.0827], ["Sn", "3b", 0, 0, 0.5], ["Br", "6c", 0, 0, 0.1893], ["Br", "6c", 0, 0, 0.2713], ["Br", "6c", 0, 0, 0.3539], ["Br", "6c", 0, 0, 0.4366]], "relaxed_in": "r²SCAN+rVV10", "before_relaxation": {"source": "a calculated one, made by putting other elements into a structure from the Materials Project or the Crystallography Open Database and relaxing it with the learned potential PET-OMat", "space_group": "R-3m", "cell": {"a": 4.325, "c": 82.99}, "sites": [["Ca", "3a", 0, 0, 0], ["Ca", "6c", 0, 0, 0.0832], ["Sn", "3b", 0, 0, 0.5], ["Br", "6c", 0, 0, 0.1871], ["Br", "6c", 0, 0, 0.2688], ["Br", "6c", 0, 0, 0.3519], ["Br", "6c", 0, 0, 0.4351]]}}, "notes_on_the_results": {"notes": ["Through its 6 Br, each Ca shares edges with 6 Ca. Through its 6 Br, Sn shares edges with 6 Sn.", "The strongest bonds, judged by their lengths, form layers, and the shortest contact between those is Br–Br at 3.93 Å.", "The CaBr₂ in the mixture lies 7 meV per atom below a measured form, which is in space group Pnnm (COD 4031227).", "Another structure of this formula, one from Alexandria in space group R-3m too, lies 3 meV per atom below the crystal, which counts as a tie, and has nearly the same volume.", "No moments survive from a start with parallel spins.", "The band gap is indirect, from a point near k = (0.33, 0.33, 1.29) to the zone-boundary point k = (0, 0, 1.5). The least direct gap lies at the zone-boundary point k = (0, 0, 1.5). Here k is in the reciprocal axes of the conventional cell."]}, "run_times": {"relaxation_and_ground_state": ["The learned potential PET-MAD, first guess at the structure, which DFT may not use (12 atoms): 10 s on 4 vCPUs (AMD EPYC).", "r²SCAN+rVV10 single point, 2 runs (12 atoms): 13 s (25 k-points) and 17 s (49 k-points, spin-polarised) on 4 vCPUs (Intel Xeon).", "r²SCAN+rVV10 relaxation, 2 runs (12 atoms): 15 s (121 k-points, 2 steps) and 18 s (49 k-points, 7 steps) on 16 vCPUs (Intel Xeon).", "r²SCAN+rVV10 single point with band energies, 2 runs (12 atoms, 49 k-points, bands at 30 k-points): 6 to 11 s each on 16 vCPUs (Intel Xeon).", "r²SCAN+rVV10 single point with band energies (12 atoms, 49 k-points, bands at 23 k-points): 24 s on 4 vCPUs (Intel Xeon).", "r²SCAN+rVV10+SOC single point with band energies (12 atoms, 25 k-points, bands at 11 k-points): 9 s on 16 vCPUs (AMD EPYC).", "Together these used 20 vCPU-minutes."]}}